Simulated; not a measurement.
{"series": "On surfaces of AlF₃, SiCl₂(CH₃)₂ hands one Cl to a metal atom, and leaves with one of the surface's halogen atoms", "what_changes": "the face or the site", "about": "These values are gathered from the members' own records, and the series may have further members that aren't given here. A pair of members is compared in the methods that have both. The methods disagree on it if two put it in opposite orders, each by more than any stated margin, and it's otherwise too close to tell if one is within that margin. Signs are counted likewise. A percentage is null where the mean size is within the margin. Agreement between methods doesn't show that they're right.", "quantities": [{"quantity": "the barrier from the lowest earlier minimum on the surface to the saddle, in eV", "methods_and_checks": ["A model of a step in thermal atomic layer etching. Materials and reagents are varied systematically, so this pair needn't be a known or workable etch. A star marks what is bound to the surface. Each gas is the one written molecule, though some would condense or form dimers, as those of Al and Ga do strongly. Plane-wave PAW DFT on slabs in the DFT code, with no zero-point terms. A learned potential proposed the structures, r²SCAN+rVV10 converged them, and any other method is a single point on those. This sort missed our check against the temperatures at which chlorosilanes begin to exchange Cl for F on fluoride powders, which tests only an order. Over 14 cases, the path's highest point over the free reagent in r²SCAN+rVV10 put 16 of 22 like pairs (73%) in the measured order, where the mark was 75% and chance gives 50%. No other reagent or sort of surface was tested. Si(CH₃)₄, which doesn't react, lay above SiCl₄ on 5 of the 5 fluorides that have both values, where the mark was 5 of 6. No single step's measured barrier was found. RPBE has no dispersion term, so can put a state that dispersion binds, as it does a large adsorbed molecule, far too high. The methods' agreement is therefore also counted without it. A search with twice the effort and another seed led DFT to a highest saddle or a product over 0.1 eV lower in 8 of 28 repeated cases (by up to 1.19 eV), and to another sort of outcome in 3. On bare oxides alone, it found a lower one in 4 of 7. "], "members": [{"member": "amorphous AlF₃", "note": "F* + SiCl₂(CH₃)₂ → Cl* + SiFCl(CH₃)₂. Si goes to a terminal F of the same Al atom. No path was converged up to one of its minima, so a higher saddle may lie there. Its own record lists a doubt. It counts from the gas bound at another site.", "r²SCAN+rVV10": 1.36, "HSE06-D3(BJ)": 1.43, "rev-vdW-DF2": 1.28, "RPBE": 1.22, "ωB97M-V": 1.34}, {"member": "α-AlF₃(01-12) at its fivefold site", "note": "F* + SiCl₂(CH₃)₂ → Cl* + SiFCl(CH₃)₂. Si goes to a terminal F that isn't bonded to that Al atom. In r²SCAN+rVV10 this path's own products lie 0.6 eV above the saddle. Once the gas had left, the ligand moved to another atom.", "r²SCAN+rVV10": 0.32, "HSE06-D3(BJ)": 0.38, "rev-vdW-DF2": 0.36, "RPBE": 0.54, "ωB97M-V": 0.32}, {"member": "α-AlF₃(01-12) at its sixfold site", "note": "No reliable value was found."}, {"member": "α-AlF₃(01-12) with one added AlF₃ unit", "note": "F* + SiCl₂(CH₃)₂ → Cl* + SiFCl(CH₃)₂. Si goes to a terminal F of the same Al atom. Its own record lists a doubt. It counts from the gas bound at another site.", "r²SCAN+rVV10": 1.67, "HSE06-D3(BJ)": 1.66, "rev-vdW-DF2": 1.53, "RPBE": 1.05, "ωB97M-V": 1.65}, {"member": "α-AlF₃(11-20)", "note": "F* + SiCl₂(CH₃)₂ → Cl* + SiFCl(CH₃)₂. Si goes to a terminal F of the same Al atom. In r²SCAN+rVV10 this path's own products lie 0.5 eV above the saddle.", "r²SCAN+rVV10": 0.53, "HSE06-D3(BJ)": 0.54, "rev-vdW-DF2": 0.53, "RPBE": 0.66, "ωB97M-V": 0.54}], "agreement": {"margin": 0.03, "all methods but RPBE": {"on_each_member's_sign": {"agree": 4, "disagree": 0}, "on_each_pair's_order": {"agree": 6, "disagree": 0}}, "all methods": {"on_each_member's_sign": {"agree": 4, "disagree": 0}, "on_each_pair's_order": {"agree": 5, "disagree": 1}}, "HSE06-D3(BJ) against r²SCAN+rVV10": {"on_each_member's_sign": {"agree": 4, "disagree": 0}, "on_each_pair's_order": {"agree": 6, "disagree": 0}, "mean_difference": 0.0325, "mean_absolute_difference_as_percent_of_the_mean_size": 3.9, "mean_absolute_difference_in_changes_between_members_as_percent_of_their_mean_size": 5.9}, "rev-vdW-DF2 against r²SCAN+rVV10": {"on_each_member's_sign": {"agree": 4, "disagree": 0}, "on_each_pair's_order": {"agree": 6, "disagree": 0}, "mean_difference": -0.045, "mean_absolute_difference_as_percent_of_the_mean_size": 6.7, "mean_absolute_difference_in_changes_between_members_as_percent_of_their_mean_size": 12.7}, "ωB97M-V against r²SCAN+rVV10": {"on_each_member's_sign": {"agree": 4, "disagree": 0}, "on_each_pair's_order": {"agree": 6, "disagree": 0}, "mean_difference": -0.0075, "mean_absolute_difference_as_percent_of_the_mean_size": 1.3, "mean_absolute_difference_in_changes_between_members_as_percent_of_their_mean_size": 2.3}, "RPBE against r²SCAN+rVV10": {"on_each_member's_sign": {"agree": 4, "disagree": 0}, "on_each_pair's_order": {"agree": 5, "disagree": 1}, "mean_difference": -0.102, "mean_absolute_difference_as_percent_of_the_mean_size": 28.6, "mean_absolute_difference_in_changes_between_members_as_percent_of_their_mean_size": 57.2}}}, {"quantity": "the largest rise on the whole way from the reactants to the products, any desorption included, in eV", "methods_and_checks": ["A model of a step in thermal atomic layer etching. Materials and reagents are varied systematically, so this pair needn't be a known or workable etch. A star marks what is bound to the surface. Each gas is the one written molecule, though some would condense or form dimers, as those of Al and Ga do strongly. Plane-wave PAW DFT on slabs in the DFT code, with no zero-point terms. A learned potential proposed the structures, r²SCAN+rVV10 converged them, and any other method is a single point on those. This sort missed our check against the temperatures at which chlorosilanes begin to exchange Cl for F on fluoride powders, which tests only an order. Over 14 cases, the path's highest point over the free reagent in r²SCAN+rVV10 put 16 of 22 like pairs (73%) in the measured order, where the mark was 75% and chance gives 50%. No other reagent or sort of surface was tested. Si(CH₃)₄, which doesn't react, lay above SiCl₄ on 5 of the 5 fluorides that have both values, where the mark was 5 of 6. No single step's measured barrier was found. RPBE has no dispersion term, so can put a state that dispersion binds, as it does a large adsorbed molecule, far too high. The methods' agreement is therefore also counted without it. A search with twice the effort and another seed led DFT to a highest saddle or a product over 0.1 eV lower in 8 of 28 repeated cases (by up to 1.19 eV), and to another sort of outcome in 3. On bare oxides alone, it found a lower one in 4 of 7. "], "members": [{"member": "amorphous AlF₃", "note": "F* + SiCl₂(CH₃)₂ → Cl* + SiFCl(CH₃)₂. Si goes to a terminal F of the same Al atom. No path was converged up to one of its minima, so a higher saddle may lie there. Its own record lists a doubt. It counts from the gas bound at another site.", "r²SCAN+rVV10": 1.36, "HSE06-D3(BJ)": 1.43, "rev-vdW-DF2": 1.28, "RPBE": 1.22, "ωB97M-V": 1.34}, {"member": "α-AlF₃(01-12) at its fivefold site", "note": "F* + SiCl₂(CH₃)₂ → Cl* + SiFCl(CH₃)₂. Si goes to a terminal F that isn't bonded to that Al atom. In r²SCAN+rVV10 this path's own products lie 0.6 eV above the saddle. Once the gas had left, the ligand moved to another atom. In r²SCAN+rVV10 it is the leaving molecule's desorption (with any later settling of the surface), after the exchange, from the most strongly bound state that a separate search found, into which no path was calculated. Along the path alone it's 1.08 eV.", "r²SCAN+rVV10": 1.6, "HSE06-D3(BJ)": 1.5, "rev-vdW-DF2": 1.36, "RPBE": 0.64, "ωB97M-V": 1.57}, {"member": "α-AlF₃(01-12) at its sixfold site", "note": "F* + SiCl₂(CH₃)₂ → Cl* + SiFCl(CH₃)₂. Si goes to a bridging F of the same Al atom. The path starts after a move of one of the surface's F, whose barrier is unknown. DFT also followed a path whose top lies 1.17 eV lower. No path was converged up to one of its minima, so a higher saddle may lie there. Its path ends far above the lowest product."}, {"member": "α-AlF₃(01-12) with one added AlF₃ unit", "note": "F* + SiCl₂(CH₃)₂ → Cl* + SiFCl(CH₃)₂. Si goes to a terminal F of the same Al atom. Its own record lists a doubt. It counts from the gas bound at another site.", "r²SCAN+rVV10": 1.67, "HSE06-D3(BJ)": 1.66, "rev-vdW-DF2": 1.53, "RPBE": 1.29, "ωB97M-V": 1.65}, {"member": "α-AlF₃(11-20)", "note": "F* + SiCl₂(CH₃)₂ → Cl* + SiFCl(CH₃)₂. Si goes to a terminal F of the same Al atom. In r²SCAN+rVV10 this path's own products lie 0.5 eV above the saddle. In r²SCAN+rVV10 it is the leaving molecule's desorption (with any later settling of the surface), after the exchange, from the most strongly bound state that a separate search found, into which no path was calculated. Along the path alone it's 0.98 eV.", "r²SCAN+rVV10": 1.35, "HSE06-D3(BJ)": 1.27, "rev-vdW-DF2": 1.14, "RPBE": 0.71, "ωB97M-V": 1.33}], "agreement": {"margin": 0.03, "all methods but RPBE": {"on_each_member's_sign": {"agree": 4, "disagree": 0}, "on_each_pair's_order": {"agree": 5, "disagree": 0, "too_close_to_tell": 1}}, "all methods": {"on_each_member's_sign": {"agree": 4, "disagree": 0}, "on_each_pair's_order": {"agree": 3, "disagree": 2, "too_close_to_tell": 1}}, "HSE06-D3(BJ) against r²SCAN+rVV10": {"on_each_member's_sign": {"agree": 4, "disagree": 0}, "on_each_pair's_order": {"agree": 5, "disagree": 0, "too_close_to_tell": 1}, "mean_difference": -0.03, "mean_absolute_difference_as_percent_of_the_mean_size": 4.3, "mean_absolute_difference_in_changes_between_members_as_percent_of_their_mean_size": 48.3}, "rev-vdW-DF2 against r²SCAN+rVV10": {"on_each_member's_sign": {"agree": 4, "disagree": 0}, "on_each_pair's_order": {"agree": 5, "disagree": 0, "too_close_to_tell": 1}, "mean_difference": -0.168, "mean_absolute_difference_as_percent_of_the_mean_size": 11.2, "mean_absolute_difference_in_changes_between_members_as_percent_of_their_mean_size": 45.8}, "ωB97M-V against r²SCAN+rVV10": {"on_each_member's_sign": {"agree": 4, "disagree": 0}, "on_each_pair's_order": {"agree": 5, "disagree": 0, "too_close_to_tell": 1}, "mean_difference": -0.0225, "mean_absolute_difference_as_percent_of_the_mean_size": 1.5, "mean_absolute_difference_in_changes_between_members_as_percent_of_their_mean_size": 2.5}, "RPBE against r²SCAN+rVV10": {"on_each_member's_sign": {"agree": 4, "disagree": 0}, "on_each_pair's_order": {"agree": 3, "disagree": 2, "too_close_to_tell": 1}, "mean_difference": -0.53, "mean_absolute_difference_as_percent_of_the_mean_size": 35.5, "mean_absolute_difference_in_changes_between_members_as_percent_of_their_mean_size": 226.7}}}, {"quantity": "the saddle's energy from the gas, in eV", "methods_and_checks": ["A model of a step in thermal atomic layer etching. Materials and reagents are varied systematically, so this pair needn't be a known or workable etch. A star marks what is bound to the surface. Each gas is the one written molecule, though some would condense or form dimers, as those of Al and Ga do strongly. Plane-wave PAW DFT on slabs in the DFT code, with no zero-point terms. A learned potential proposed the structures, r²SCAN+rVV10 converged them, and any other method is a single point on those. This sort missed our check against the temperatures at which chlorosilanes begin to exchange Cl for F on fluoride powders, which tests only an order. Over 14 cases, the path's highest point over the free reagent in r²SCAN+rVV10 put 16 of 22 like pairs (73%) in the measured order, where the mark was 75% and chance gives 50%. No other reagent or sort of surface was tested. Si(CH₃)₄, which doesn't react, lay above SiCl₄ on 5 of the 5 fluorides that have both values, where the mark was 5 of 6. No single step's measured barrier was found. RPBE has no dispersion term, so can put a state that dispersion binds, as it does a large adsorbed molecule, far too high. The methods' agreement is therefore also counted without it. A search with twice the effort and another seed led DFT to a highest saddle or a product over 0.1 eV lower in 8 of 28 repeated cases (by up to 1.19 eV), and to another sort of outcome in 3. On bare oxides alone, it found a lower one in 4 of 7. "], "members": [{"member": "amorphous AlF₃", "note": "F* + SiCl₂(CH₃)₂ → Cl* + SiFCl(CH₃)₂. Si goes to a terminal F of the same Al atom. No path was converged up to one of its minima, so a higher saddle may lie there. Its own record lists a doubt.", "r²SCAN+rVV10": 0.24, "HSE06-D3(BJ)": 0.31, "rev-vdW-DF2": 0.31, "RPBE": 1.02, "ωB97M-V": 0.24}, {"member": "α-AlF₃(01-12) at its fivefold site", "note": "F* + SiCl₂(CH₃)₂ → Cl* + SiFCl(CH₃)₂. Si goes to a terminal F that isn't bonded to that Al atom. In r²SCAN+rVV10 this path's own products lie 0.6 eV above the saddle. Once the gas had left, the ligand moved to another atom.", "r²SCAN+rVV10": -0.7, "HSE06-D3(BJ)": -0.58, "rev-vdW-DF2": -0.49, "RPBE": 0.64, "ωB97M-V": -0.68}, {"member": "α-AlF₃(01-12) at its sixfold site", "note": "No reliable value was found."}, {"member": "α-AlF₃(01-12) with one added AlF₃ unit", "note": "F* + SiCl₂(CH₃)₂ → Cl* + SiFCl(CH₃)₂. Si goes to a terminal F of the same Al atom. Its own record lists a doubt.", "r²SCAN+rVV10": 0.7, "HSE06-D3(BJ)": 0.75, "rev-vdW-DF2": 0.74, "RPBE": 1.29, "ωB97M-V": 0.7}, {"member": "α-AlF₃(11-20)", "note": "F* + SiCl₂(CH₃)₂ → Cl* + SiFCl(CH₃)₂. Si goes to a terminal F of the same Al atom. In r²SCAN+rVV10 this path's own products lie 0.5 eV above the saddle.", "r²SCAN+rVV10": -0.65, "HSE06-D3(BJ)": -0.55, "rev-vdW-DF2": -0.41, "RPBE": 0.71, "ωB97M-V": -0.61}], "agreement": {"margin": 0.03, "all methods but RPBE": {"on_each_member's_sign": {"agree": 4, "disagree": 0}, "on_each_pair's_order": {"agree": 5, "disagree": 0, "too_close_to_tell": 1}}, "all methods": {"on_each_member's_sign": {"agree": 2, "disagree": 2}, "on_each_pair's_order": {"agree": 5, "disagree": 0, "too_close_to_tell": 1}}, "HSE06-D3(BJ) against r²SCAN+rVV10": {"on_each_member's_sign": {"agree": 4, "disagree": 0}, "on_each_pair's_order": {"agree": 5, "disagree": 0, "too_close_to_tell": 1}, "mean_difference": 0.085, "mean_absolute_difference_as_percent_of_the_mean_size": 14.8, "mean_absolute_difference_in_changes_between_members_as_percent_of_their_mean_size": 4.7}, "rev-vdW-DF2 against r²SCAN+rVV10": {"on_each_member's_sign": {"agree": 4, "disagree": 0}, "on_each_pair's_order": {"agree": 6, "disagree": 0}, "mean_difference": 0.14, "mean_absolute_difference_as_percent_of_the_mean_size": 24.5, "mean_absolute_difference_in_changes_between_members_as_percent_of_their_mean_size": 14.5}, "ωB97M-V against r²SCAN+rVV10": {"on_each_member's_sign": {"agree": 4, "disagree": 0}, "on_each_pair's_order": {"agree": 6, "disagree": 0}, "mean_difference": 0.015, "mean_absolute_difference_as_percent_of_the_mean_size": 2.6, "mean_absolute_difference_in_changes_between_members_as_percent_of_their_mean_size": 2.8}, "RPBE against r²SCAN+rVV10": {"on_each_member's_sign": {"agree": 2, "disagree": 2}, "on_each_pair's_order": {"agree": 6, "disagree": 0}, "mean_difference": 1.02, "mean_absolute_difference_as_percent_of_the_mean_size": 177.7, "mean_absolute_difference_in_changes_between_members_as_percent_of_their_mean_size": 56.4}}}, {"quantity": "the adsorption energy, in eV", "methods_and_checks": ["A model of a step in thermal atomic layer etching. Materials and reagents are varied systematically, so this pair needn't be a known or workable etch. A star marks what is bound to the surface. Each gas is the one written molecule, though some would condense or form dimers, as those of Al and Ga do strongly. Plane-wave PAW DFT on slabs in the DFT code, with no zero-point terms. A learned potential proposed the structures, r²SCAN+rVV10 converged them, and any other method is a single point on those. This sort missed our check against the temperatures at which chlorosilanes begin to exchange Cl for F on fluoride powders, which tests only an order. Over 14 cases, the path's highest point over the free reagent in r²SCAN+rVV10 put 16 of 22 like pairs (73%) in the measured order, where the mark was 75% and chance gives 50%. No other reagent or sort of surface was tested. Si(CH₃)₄, which doesn't react, lay above SiCl₄ on 5 of the 5 fluorides that have both values, where the mark was 5 of 6. No single step's measured barrier was found. RPBE has no dispersion term, so can put a state that dispersion binds, as it does a large adsorbed molecule, far too high. The methods' agreement is therefore also counted without it. A search with twice the effort and another seed led DFT to a highest saddle or a product over 0.1 eV lower in 8 of 28 repeated cases (by up to 1.19 eV), and to another sort of outcome in 3. On bare oxides alone, it found a lower one in 4 of 7. "], "members": [{"member": "amorphous AlF₃", "note": "F* + SiCl₂(CH₃)₂ → Cl* + SiFCl(CH₃)₂. Its own record lists a doubt.", "r²SCAN+rVV10": -1.12, "HSE06-D3(BJ)": -1.11, "rev-vdW-DF2": -0.97, "RPBE": -0.2, "ωB97M-V": -1.1}, {"member": "α-AlF₃(01-12) at its fivefold site", "note": "F* + SiCl₂(CH₃)₂ → Cl* + SiFCl(CH₃)₂. Once the gas had left, the ligand moved to another atom.", "r²SCAN+rVV10": -1.02, "HSE06-D3(BJ)": -0.96, "rev-vdW-DF2": -0.84, "RPBE": 0.09, "ωB97M-V": -1.0}, {"member": "α-AlF₃(01-12) at its sixfold site", "note": "F* + SiCl₂(CH₃)₂ → Cl* + SiFCl(CH₃)₂. Its own record lists a doubt.", "r²SCAN+rVV10": -1.02, "HSE06-D3(BJ)": -0.97, "rev-vdW-DF2": -0.84, "RPBE": 0.09, "ωB97M-V": -1.0}, {"member": "α-AlF₃(01-12) with one added AlF₃ unit", "note": "F* + SiCl₂(CH₃)₂ → Cl* + SiFCl(CH₃)₂. Its own record lists a doubt.", "r²SCAN+rVV10": -0.96, "HSE06-D3(BJ)": -0.91, "rev-vdW-DF2": -0.79, "RPBE": 0.25, "ωB97M-V": -0.95}, {"member": "α-AlF₃(11-20)", "note": "F* + SiCl₂(CH₃)₂ → Cl* + SiFCl(CH₃)₂.", "r²SCAN+rVV10": -1.18, "HSE06-D3(BJ)": -1.09, "rev-vdW-DF2": -0.94, "RPBE": 0.06, "ωB97M-V": -1.15}], "agreement": {"margin": 0.03, "all methods but RPBE": {"on_each_member's_sign": {"agree": 5, "disagree": 0}, "on_each_pair's_order": {"agree": 8, "disagree": 0, "too_close_to_tell": 2}}, "all methods": {"on_each_member's_sign": {"agree": 1, "disagree": 4}, "on_each_pair's_order": {"agree": 6, "disagree": 1, "too_close_to_tell": 3}}, "HSE06-D3(BJ) against r²SCAN+rVV10": {"on_each_member's_sign": {"agree": 5, "disagree": 0}, "on_each_pair's_order": {"agree": 8, "disagree": 0, "too_close_to_tell": 2}, "mean_difference": 0.052, "mean_absolute_difference_as_percent_of_the_mean_size": 4.9, "mean_absolute_difference_in_changes_between_members_as_percent_of_their_mean_size": 31.5}, "rev-vdW-DF2 against r²SCAN+rVV10": {"on_each_member's_sign": {"agree": 5, "disagree": 0}, "on_each_pair's_order": {"agree": 8, "disagree": 0, "too_close_to_tell": 2}, "mean_difference": 0.184, "mean_absolute_difference_as_percent_of_the_mean_size": 17.4, "mean_absolute_difference_in_changes_between_members_as_percent_of_their_mean_size": 35.2}, "ωB97M-V against r²SCAN+rVV10": {"on_each_member's_sign": {"agree": 5, "disagree": 0}, "on_each_pair's_order": {"agree": 9, "disagree": 0, "too_close_to_tell": 1}, "mean_difference": 0.02, "mean_absolute_difference_as_percent_of_the_mean_size": 1.9, "mean_absolute_difference_in_changes_between_members_as_percent_of_their_mean_size": 7.4}, "RPBE against r²SCAN+rVV10": {"on_each_member's_sign": {"agree": 1, "disagree": 4}, "on_each_pair's_order": {"agree": 6, "disagree": 1, "too_close_to_tell": 3}, "mean_difference": 1.12, "mean_absolute_difference_as_percent_of_the_mean_size": 105.5, "mean_absolute_difference_in_changes_between_members_as_percent_of_their_mean_size": 137.0}}}, {"quantity": "the reaction energy, in eV", "methods_and_checks": ["A model of a step in thermal atomic layer etching. Materials and reagents are varied systematically, so this pair needn't be a known or workable etch. A star marks what is bound to the surface. Each gas is the one written molecule, though some would condense or form dimers, as those of Al and Ga do strongly. Plane-wave PAW DFT on slabs in the DFT code, with no zero-point terms. A learned potential proposed the structures, r²SCAN+rVV10 converged them, and any other method is a single point on those. This sort missed our check against the temperatures at which chlorosilanes begin to exchange Cl for F on fluoride powders, which tests only an order. Over 14 cases, the path's highest point over the free reagent in r²SCAN+rVV10 put 16 of 22 like pairs (73%) in the measured order, where the mark was 75% and chance gives 50%. No other reagent or sort of surface was tested. Si(CH₃)₄, which doesn't react, lay above SiCl₄ on 5 of the 5 fluorides that have both values, where the mark was 5 of 6. No single step's measured barrier was found. RPBE has no dispersion term, so can put a state that dispersion binds, as it does a large adsorbed molecule, far too high. The methods' agreement is therefore also counted without it. A search with twice the effort and another seed led DFT to a highest saddle or a product over 0.1 eV lower in 8 of 28 repeated cases (by up to 1.19 eV), and to another sort of outcome in 3. On bare oxides alone, it found a lower one in 4 of 7. "], "members": [{"member": "amorphous AlF₃", "note": "F* + SiCl₂(CH₃)₂ → Cl* + SiFCl(CH₃)₂. Its own record lists a doubt.", "r²SCAN+rVV10": -0.15, "HSE06-D3(BJ)": -0.14, "rev-vdW-DF2": -0.1, "RPBE": -0.08, "ωB97M-V": -0.16}, {"member": "α-AlF₃(01-12) at its fivefold site", "note": "F* + SiCl₂(CH₃)₂ → Cl* + SiFCl(CH₃)₂. Once the gas had left, the ligand moved to another atom. A first search with the ligand held on the reacting atom put it 0.6 eV higher in r²SCAN+rVV10.", "r²SCAN+rVV10": -0.12, "HSE06-D3(BJ)": -0.12, "rev-vdW-DF2": -0.08, "RPBE": 0.01, "ωB97M-V": -0.14}, {"member": "α-AlF₃(01-12) at its sixfold site", "note": "F* + SiCl₂(CH₃)₂ → Cl* + SiFCl(CH₃)₂. The surface after is in the lowest form that was found with the ligand on that atom, and not the path's own. Its own record lists a doubt.", "r²SCAN+rVV10": -0.12, "rev-vdW-DF2": -0.08, "RPBE": 0.01, "HSE06-D3(BJ)": -0.12, "ωB97M-V": -0.14}, {"member": "α-AlF₃(01-12) with one added AlF₃ unit", "note": "F* + SiCl₂(CH₃)₂ → Cl* + SiFCl(CH₃)₂. Its own record lists a doubt.", "r²SCAN+rVV10": -0.16, "HSE06-D3(BJ)": -0.15, "rev-vdW-DF2": -0.11, "RPBE": -0.11, "ωB97M-V": -0.17}, {"member": "α-AlF₃(11-20)", "note": "F* + SiCl₂(CH₃)₂ → Cl* + SiFCl(CH₃)₂.", "r²SCAN+rVV10": -0.2, "HSE06-D3(BJ)": -0.19, "rev-vdW-DF2": -0.15, "RPBE": -0.03, "ωB97M-V": -0.21}], "agreement": {"margin": 0.03, "all methods but RPBE": {"on_each_member's_sign": {"agree": 5, "disagree": 0}, "on_each_pair's_order": {"agree": 4, "disagree": 0, "too_close_to_tell": 6}}, "all methods": {"on_each_member's_sign": {"agree": 2, "disagree": 0, "too_close_to_tell": 3}, "on_each_pair's_order": {"agree": 2, "disagree": 2, "too_close_to_tell": 6}}, "HSE06-D3(BJ) against r²SCAN+rVV10": {"on_each_member's_sign": {"agree": 5, "disagree": 0}, "on_each_pair's_order": {"agree": 4, "disagree": 0, "too_close_to_tell": 6}, "mean_difference": 0.006, "mean_absolute_difference_as_percent_of_the_mean_size": 4.0, "mean_absolute_difference_in_changes_between_members_as_percent_of_their_mean_size": 15.0}, "rev-vdW-DF2 against r²SCAN+rVV10": {"on_each_member's_sign": {"agree": 5, "disagree": 0}, "on_each_pair's_order": {"agree": 4, "disagree": 0, "too_close_to_tell": 6}, "mean_difference": 0.046, "mean_absolute_difference_as_percent_of_the_mean_size": 30.7, "mean_absolute_difference_in_changes_between_members_as_percent_of_their_mean_size": 15.0}, "ωB97M-V against r²SCAN+rVV10": {"on_each_member's_sign": {"agree": 5, "disagree": 0}, "on_each_pair's_order": {"agree": 4, "disagree": 0, "too_close_to_tell": 6}, "mean_difference": -0.014, "mean_absolute_difference_as_percent_of_the_mean_size": 9.3, "mean_absolute_difference_in_changes_between_members_as_percent_of_their_mean_size": 15.0}, "RPBE against r²SCAN+rVV10": {"on_each_member's_sign": {"agree": 2, "disagree": 0, "too_close_to_tell": 3}, "on_each_pair's_order": {"agree": 4, "disagree": 2, "too_close_to_tell": 4}, "mean_difference": 0.11, "mean_absolute_difference_as_percent_of_the_mean_size": 73.3, "mean_absolute_difference_in_changes_between_members_as_percent_of_their_mean_size": 150.0}}}]}